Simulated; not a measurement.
{"formula": "SrNbV2O8", "space_group": "P-3m1", "property": "Bader charges", "method": {"name": "r²SCAN+U (U = 1 eV on V), with Bader's analysis of the density", "program": "our DFT code", "known_error": "In our tests on over 100 crystals, our DFT code's and VASP's mean charges of an element differed by 0.01 e in the median, and by about 0.3 e at most, in perchlorates, where our DFT code's match a calculation with all the electrons."}, "notes": ["Sites are numbered by element in the order of the structure's list, and are given only where an element's atoms differ by 0.05 e or more.", "A Bader charge is not an oxidation state: in a salt it's usually smaller, and in an alloy it also counts how the atoms share the space.", "Our own script averages the atoms' charges, and gives any maximum of the density on a bond between two like atoms of a non-metal or metalloid to those atoms.", "Electrons between the atoms, as in an electride, count as an atom's unless the density has a maximum there.", "The remaining notes are on the crystal's structure and ground state.", "r²SCAN+U can choose the wrong magnetic order, or give one to a crystal that really has none."], "caution": "The crystal's structure or ground state is in some doubt; see the notes after the results.", "structure": {"cell": {"a": 5.565, "c": 6.794}, "sites": [["Sr", "1a", 0, 0, 0], ["Nb", "1b", 0, 0, 0.5], ["V", "2d", "1/3", "2/3", 0.2338], ["O", "2d", "1/3", "2/3", 0.9923], ["O", "6i", 0.1612, 0.8388, 0.318]], "relaxed_in": "r²SCAN+U (U = 1 eV on V)", "starting_structure": "a calculated one from the Alexandria database"}, "values": {"mean_charges_e": {"Sr": 1.7, "Nb": 2.81, "V": 2.24, "O": -1.12}, "charges_of_unlike_sites_e": {"O1": -0.99, "O2": -1.17}, "mean_basin_volumes_Å3": {"Sr": 17.8, "Nb": 9.4, "V": 7.8, "O": 16.9}}, "ground_state": {"method": "r²SCAN+U", "program": "our DFT code", "energy_above_hull_meV_per_atom": 91, "magnetic_order": "ferromagnetic", "kind_of_order_is_decided_in_this_method": false}, "notes_on_the_results": {"notes": ["The basins leave out 2% of the cell, where the density is under 0.001 electrons per bohr³.", "The remaining notes are on the crystal's structure and ground state.", "The magnetic order is undecided, since the lowest states are too close to rank with confidence.", "The Nb and V ions lie on a symmetry axis and, by a rough count from the net moment, may have their d level partly filled, and no run started from a Jahn–Teller distortion that alternates from ion to ion. So r²SCAN+U could have missed a gap that needs such a distortion, or an order of the orbitals or charges.", "The ground state's Fermi level lies about 0.6 eV above a gap of about 2.5 eV, with 1 electron between them for every 12 atoms.", "The crystal comes out as a metal with its U, which suits insulators: a U favours moments, and an order of charges or orbitals that would open a gap can be missed."]}, "run_times": {"this_property": ["Our DFT code, r²SCAN+U single point with Bader charges (12 atoms, 486 k-points, spin-polarised): 17 s on 16 vCPUs (AMD EPYC)."]}}